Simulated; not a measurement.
{"formula": "C30H24Cl2N8O2", "space_group": "P-1", "property": "band gap", "method": {"name": "HSE06, without phonons or spin–orbit coupling, but for the values that name the coupling", "program": "dft", "known_error": ""}, "notes": ["Coordinates of k are in the reciprocal axes of the conventional cell."], "structure": {"cell": {"a": 5.81, "b": 7.243, "c": 16.604, "alpha": 86.05, "beta": 89.55, "gamma": 73.82}, "sites": [["C", "2i", 0.033, 0.0918, 0.155], ["C", "2i", 0.0375, 0.5956, 0.7805], ["C", "2i", 0.081, 0.0772, 0.6717], ["C", "2i", 0.093, 0.7913, 0.0946], ["C", "2i", 0.0815, 0.8395, 0.5999], ["C", "2i", 0.1183, 0.2189, 0.2049], ["C", "2i", 0.1433, 0.0362, 0.4067], ["C", "2i", 0.1412, 0.1544, 0.9352], ["C", "2i", 0.1829, 0.9096, 0.1396], ["C", "2i", 0.2011, 0.8503, 0.8755], ["C", "2i", 0.2866, 0.9734, 0.9198], ["C", "2i", 0.3176, 0.466, 0.4548], ["C", "2i", 0.3453, 0.7206, 0.3475], ["C", "2i", 0.3872, 0.3633, 0.5286], ["C", "2i", 0.4296, 0.6037, 0.4256], ["H", "2i", 0.1298, 0.1713, 0.712], ["H", "2i", 0.1529, 0.7043, 0.573], ["H", "2i", 0.2054, 0.2531, 0.969], ["H", "2i", 0.1767, 0.4389, 0.419], ["H", "2i", 0.303, 0.0409, 0.438], ["H", "2i", 0.288, 0.6342, 0.3047], ["H", "2i", 0.3176, 0.7102, 0.8632], ["H", "2i", 0.2978, 0.2573, 0.5514], ["H", "2i", 0.3653, 0.8624, 0.1627], ["H", "2i", 0.4701, 0.9277, 0.942], ["H", "2i", 0.4871, 0.7741, 0.3198], ["H", "2i", 0.4536, 0.7898, 0.6888], ["O", "2i", 0.3859, 0.2897, 0.2826], ["N", "2i", 0.1406, 0.8862, 0.3608], ["N", "2i", 0.1641, 0.4474, 0.7666], ["N", "2i", 0.2203, 0.9116, 0.6488], ["N", "2i", 0.329, 0.1599, 0.2388], ["Cl", "2i", 0.2808, 0.5679, 0.0735]], "relaxed_in": "r²SCAN+rVV10", "starting_structure": "a measured one from the Crystallography Open Database"}, "values": {"band_gap_eV": 3.62, "gap_type": "indirect, but nearly direct", "valence_top_at": "zone-boundary point k = (0.5, 0.5, 0.5)", "conduction_bottom_at": "zone-boundary point k = (0.5, 0, −0.5)", "least_direct_gap_eV": 3.65, "least_direct_gap_at": "zone-boundary point k = (0.5, 0, −0.5)", "band_gap_with_spin_orbit_eV": 3.62}, "ground_state": {"method": "r²SCAN+rVV10", "program": "dft", "energy_above_hull_meV_per_atom": 328, "band_gap_eV": 2.82, "magnetic_order": "none"}, "notes_on_the_results": {"notes": ["Spin–orbit coupling doesn't change the gap in r²SCAN on this structure, and so is taken not to change HSE06's."]}, "run_times": {"this_property": ["HSE06 single point with band energies (66 atoms, 16 k-points, bands at 5 k-points): 66 s on 32 vCPUs (Intel Xeon).", "r²SCAN single point, 2 runs (66 atoms): 10 s (16 k-points) and 33 s (60 k-points) on 16 vCPUs (Intel Xeon).", "r²SCAN single point with band energies, 2 runs (66 atoms, 16 k-points): 14 s (bands at 53 k-points) and 25 s (bands at 68 k-points) on 16 vCPUs.", "r²SCAN+SOC single point with band energies (66 atoms, 16 k-points, with a search for the band edges over many further k-points): 28 s on 16 vCPUs (Intel Xeon).", "Together these used 65 vCPU-minutes.", "Of these, the runs added for a study of the band edges with spin–orbit coupling (methods run: r²SCAN, r²SCAN+SOC) used 29 vCPU-minutes.", "A calculation may also rest on runs that weren't added for it."]}}